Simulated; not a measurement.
{"formula": "Li2TaNbO6", "space_group": "R3", "property": "Seebeck coefficient against doping and temperature", "of": {"carriers": "electrons"}, "method": {"name": "Boltzmann equation at a constant relaxation time, on HSE06's bands with spin–orbit coupling, as our own script fitted them to its levels and r²SCAN's", "program": "The DFT code and BoltzTraP2 26.3.1"}, "notes": ["BoltzTraP2 interpolated the bands from 472 k-points that symmetry leaves distinct, and misses further points near the edges by about 3 meV.", "Each mass is that of one parabolic band with as many electrons and the same conductivity or Seebeck coefficient.", "The values without an axis are for grains of all orientations side by side.", "While one sign of carrier conducts, the coefficient depends on how the relaxation time changes with energy, and not on its length. The second set of values has scattering in proportion to the density of states, which in doped crystals missed measurements by more, nearly always falling short, and sometimes had the wrong sign.", "Doping only moves the Fermi level in the static crystal's bands, which is crude at 10²¹ per cm³. Phonon drag and polarons are left out, and whether the crystal can be so doped or so heated isn't calculated.", "The remaining notes are on the crystal's structure and ground state.", "In a wide-gap oxide of Ti, V, Nb, Ta, Mo or W, the gap in r²SCAN is typically 0 to 15% below the measured edge of absorption, by our tests."], "caution": "Some of these results are doubtful; see the notes after them.", "values": {"net_doping_per_cm3": [1e+18, 1e+19, 1e+20, 1e+21], "seebeck_coefficient_microvolt_per_K": {"300 K": [-709, -511, -317, -145], "600 K": [-801, -603, -405, -213], "900 K": [-838, -639, -441, -244]}, "seebeck_coefficient_with_scattering_by_density_of_states_microvolt_per_K": {"300 K": [-623, -426, -237, -92], "600 K": [-742, -544, -348, -170], "900 K": [-799, -601, -404, -214]}, "seebeck_coefficient_by_axis_microvolt_per_K": {"a": {"300 K": [-706, -508, -314, -141], "600 K": [-797, -599, -402, -210], "900 K": [-835, -637, -438, -241]}, "c": {"300 K": [-713, -515, -321, -150], "600 K": [-805, -606, -409, -216], "900 K": [-840, -642, -443, -246]}}, "conductivity_over_relaxation_time_1e18_per_ohm_m_s": {"300 K": [0.016, 0.16, 1.6, 16], "600 K": [0.015, 0.15, 1.5, 15], "900 K": [0.014, 0.14, 1.4, 13]}, "conductivity_over_relaxation_time_by_axis_1e18_per_ohm_m_s": {"a": {"300 K": [0.013, 0.13, 1.3, 12], "600 K": [0.011, 0.11, 1.1, 11], "900 K": [0.01, 0.1, 1.0, 9.8]}, "c": {"300 K": [0.023, 0.23, 2.3, 23], "600 K": [0.022, 0.22, 2.2, 22], "900 K": [0.02, 0.2, 2.0, 20]}}, "fermi_level_above_the_conduction_band_bottom_eV": {"300 K": [-0.14, -0.08, -0.02, 0.07], "600 K": [-0.35, -0.23, -0.11, 0.03], "900 K": [-0.57, -0.39, -0.21, -0.02]}, "conductivity_mass_in_electron_masses": {"300 K": [1.8, 1.8, 1.8, 1.8], "600 K": [1.9, 1.9, 1.9, 1.9], "900 K": [2.1, 2.1, 2.1, 2.1]}, "seebeck_mass_in_electron_masses": {"300 K": [5.3, 5.3, 5.4, 5.8], "600 K": [5.4, 5.4, 5.4, 5.4], "900 K": [4.8, 4.8, 4.8, 4.6]}, "highest_power_factor_over_relaxation_time_1e10_W_per_m_K2_s": {"300 K": 33, "600 K": 66, "900 K": 78}, "doping_at_that_power_factor_per_cm3": {"300 K": 1e+21, "600 K": 1e+21, "900 K": 1e+21}, "seebeck_coefficient_at_that_power_factor_microvolt_per_K": {"300 K": -145, "600 K": -213, "900 K": -244}, "gap_of_these_bands_eV": 5.04}, "structure": {"cell": {"a": 5.136, "c": 13.84}, "sites": [["Li", "3a", 0, 0, 0], ["Li", "3a", 0, 0, 0.4965], ["Ta", "3a", 0, 0, 0.7152], ["Nb", "3a", 0, 0, 0.2159], ["O", "9b", 0.0456, 0.3437, 0.7814], ["O", "9b", 0.0466, 0.7029, 0.2817]], "relaxed_in": "r²SCAN", "starting_structure": "an ordered model of a disordered alloy, made by putting other elements into a structure from the Materials Project or the Crystallography Open Database and relaxing it with the learned potential PET-OMat"}, "ground_state": {"method": "r²SCAN", "program": "dft", "energy_above_hull_meV_per_atom": 2, "magnetic_order": "none"}, "notes_on_the_results": {"notes": ["The bands are r²SCAN's, corrected by a fit to HSE06's own levels at 52 k-points. Near the edges the fit misses a point that is left out of it by about 3 meV, on average.", "The bands have a gap of 5.04 eV, against a gap of 4.03 eV in r²SCAN with spin–orbit coupling.", "Within 0.3 eV of their bottom, the conduction bands have minima at a point near k = (0.14, −0.1, 0.13) (one valley, with one spin), at a point near k = (0.19, 0.38, 0.95) (6 valleys, with one spin, 0.02 eV higher), at Γ (one valley, with one spin, 0.03 eV higher) and at Γ (one valley, 0.08 eV higher). Here k is in the reciprocal axes of the conventional cell. Valleys with a barrier of under 15 meV between them count as one. Where the coupling parts the spins, a valley that is named for a point may lie beside it.", "The highest power factor is sought among the dopings of 10¹⁷ to 10²¹ per cm³ that give the coefficient the carriers' own sign, and leave the Fermi level within 0.5 eV of the gap. At 300, 600 and 900 K it is still rising at one of those limits."], "on_the_method": {"known_error": "In our only tests with gaps over 1 eV in r²SCAN, on three oxides and TiCoSb, whose gaps reach 2.2 eV, it fell short of all 14 measured coefficients, typically by a third."}}, "run_times": {"this_property": ["r²SCAN+SOC single point with band energies, 6 runs (10 atoms, 98 k-points): from 7 s (bands at 14 k-points) to 17 s (bands at 148 k-points) on 16 vCPUs (AMD EPYC), summing to 76 s.", "Gaussian-process model of a hybrid's correction to the bands, 3 runs: 4 to 5 s each on 4 vCPUs (AMD EPYC), summing to 13 s.", "HSE06+SOC single point with band energies, 2 runs (10 atoms, 4×4×4 k-mesh, light settings): 76 s (bands at 17 k-points) and 86 s (bands at 21 k-points) on 16 vCPUs (AMD EPYC).", "BoltzTraP2, band interpolation and Boltzmann transport (10 atoms, 22 bands, 472 irreducible k-points): 19 s on 4 vCPUs (AMD EPYC).", "BoltzTraP2, band interpolation and search for valleys (10 atoms, 22 bands, 472 irreducible k-points): 8 s on 4 vCPUs (AMD EPYC).", "Together these used 66 vCPU-minutes."]}}